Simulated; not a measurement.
{"formula": "Mn2RhCu", "space_group": "Pmm2", "property": "magnetic moments under pressure", "method": {"name": "r²SCAN, from cells of slightly less and more volume with the shape and atoms relaxed, at 0 K", "program": "dft", "known_error": "In our tests of r²SCAN on three strongly magnetic metals, the net moment's fall with pressure was within 12% of the measured one in two of them, but three times too small in YFe₂, and in 29 crystals whose d ln m/d ln V was 1 or more, another meta-GGA found no magnetic order in half, and typically differed by a factor of two in the rest."}, "notes": ["r²SCAN can give V, Cr or Mn moments that are too large, or that the real metal lacks, and may then make it far too soft. In one test, on ten metals in which a third or more of the atoms were of those elements and had at least 1 μB, three bulk moduli were 24 to 43% below the measured ones, and the rest within 18%.", "The remaining notes are on the crystal's structure and ground state.", "r²SCAN can give a metal moments that are too large, or that the real one lacks, and can choose the wrong order.", "r²SCAN's large moments on Mn made several metals' volumes over 5% too large in our tests."], "caution": "The crystal's structure or ground state is in some doubt; see the notes after the results.", "structure": {"cell": {"a": 2.896, "b": 3.494, "c": 5.329}, "sites": [["Mn", "1a", 0, 0, 0], ["Mn", "1d", 0.5, 0.5, 0.2695], ["Rh", "1a", 0, 0, 0.5163], ["Cu", "1d", 0.5, 0.5, 0.7676]], "relaxed_in": "r²SCAN", "starting_structure": "a calculated one from the Alexandria database"}, "values": {"log_moment_slope_with_log_volume": 0.6, "hydrostatic_bulk_modulus_GPa": 135}, "ground_state": {"method": "r²SCAN", "program": "dft", "energy_above_hull_meV_per_atom": 119, "magnetic_order": "ferrimagnetic"}, "notes_on_the_results": {"notes": ["With 2% less and more volume (steps of 0.02 in ln V), and the shape and atoms relaxed, in the same magnetic order, the pressure changes by +2.82 and −2.57 GPa, which is a bulk modulus of 135 GPa. Each 1% of volume changes a by 0.33%, b by 0.43% and c by 0.23%.", "The integral of the spin density's size, which is 2.09 μB per atom, changes by −1.23% when squeezed and by +1.18% when stretched, so d ln m/d ln V is 0.60. The net moment doesn't change.", "The remaining notes are on the crystal's structure and ground state.", "The crystal lies 119 meV per atom above another structure of this formula, one from our own calculations in space group I4/mmm.", "Its opposed Mn moments are equal, as in an antiferromagnet, and it counts as ferrimagnetic only because no symmetry relates their sites."]}, "run_times": {"this_property": ["r²SCAN relaxation in a fixed cell, 8 runs (4 atoms, 3,744 k-points, spin-polarised): from 25 s (1 step) to 60 s (4 steps) on 16 vCPUs, summing to 5.4 min."]}}